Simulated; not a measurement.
{"material": "amorphous Er₀.₅Mg₀.₅O₀.₉₁N₀.₂₃ on monolayer WSe₂", "family": "amorphous insulators on monolayer channels", "design": {"channel": "WSe2", "host": "Er", "guest": "Mg", "share": 0.5, "nitrogen": 0.2}, "what": "one cell of amorphous Er₀.₅Mg₀.₅O₀.₉₁N₀.₂₃", "formula": "Er26Mg26N12O47", "method": "Quenched from the melt with the learned potential PET-MAD, which also gave the vibrations, and relaxed with its cell in r²SCAN (our DFT code). The gap with vibrations is from one snapshot, so its difference from the gap at rest is noisy. A gap is at Γ. It passes over one filled level for every 20 anions, and up to as many empty ones that are spread over fewer than ten atoms. The optical permittivity is from r²SCAN in VASP.", "check_against_measurements": {"summary": "This method failed its check, against 20 barriers for holes by photoemission on MoS₂ and WS₂ of one or more layers. A change of insulator was 1.31 eV off (root mean square), where 0.5 was allowed and predicting no change gives 1.28. The values were 1.0 eV off, and the worst, one each of TiO₂ and ZnO, 2.5 eV. Three changes of channel on silica were 0.95 eV off, against 0.57. Six conduction edges by internal photoemission were from 0.4 eV too low to 1.4 eV too high. These figures are from before hydrogen was tethered to the anions in the melt. The channel's gap, which the barrier for electrons subtracts, is unchecked, as are the density, the permittivity and the bonds.", "properties": {}}, "known_limit": "Where our DFT code holds a lanthanide's 4f shell in the core, it uses pslibrary's PAW files with an added f projector. That projector was set by agreement with VASP, so a repeat in VASP isn't wholly independent.", "caveats": ["The learned potential treated Er as Y. DFT has Er with its 4f shell in the core, so the edges leave out any 4f levels.", "By our own rule, a cell is partly crystallised if its cations' strongest Bragg peak is over half a perfect crystal's. Glassy ones have 0.15 to 0.4 of it, and some lie between.", "The hybrid's gaps of these glasses can miss those of real films by about 2 eV either way. Silica's is 9.9 eV against a measured 8.9 (Afanas'ev and Stesmans, 2000)."], "quench_ps": 13.8, "partly_crystallised": false, "density_g_cm3": 6.346, "optical_permittivity_zz": 3.855, "gap_ev": {"r2scan": 2.46, "hse06": 3.214, "dielectric_dependent_pbe0": 4.002, "dielectric_dependent_pbe0_with_vibrations": 3.867}, "cations": {"Er": {"anions_around": 5.615, "median_bond_angstrom": 2.249}, "Mg": {"anions_around": 4.192, "median_bond_angstrom": 2.019}}, "largest_force_left_ev_angstrom": 0.023, "structure_from_learned_potential": {"lattice_angstrom": [[11.667, 0.0, 0.0], [0.0, 11.667, 0.0], [0.0, 0.0, 11.667]], "sites_fractional": [["O", 0.393, 0.7622, 0.1018], ["O", 0.5122, 0.8142, 0.6593], ["Mg", 0.4886, 0.1256, 0.0507], ["O", 0.1531, 0.7322, 0.282], ["Er", 0.1826, 0.4606, 0.1946], ["Er", 0.1685, 0.9129, 0.3581], ["Er", 0.6584, 0.0244, 0.3372], ["Er", 0.0151, 0.6658, 0.3957], ["O", 0.9157, 0.7717, 0.2416], ["Mg", 0.9037, 0.9395, 0.2887], ["N", 0.909, 0.064, 0.6713], ["Er", 0.1981, 0.674, 0.9235], ["Mg", 0.5904, 0.9002, 0.9061], ["O", 0.648, 0.7429, 0.8894], ["O", 0.1273, 0.8447, 0.0237], ["Mg", 0.0375, 0.7195, 0.1244], ["Er", 0.8892, 0.8788, 0.5695], ["O", 0.0759, 0.3002, 0.1539], ["O", 0.3083, 0.9417, 0.5724], ["Er", 0.4142, 0.6376, 0.6694], ["O", 0.1966, 0.2939, 0.8426], ["Er", 0.0274, 0.1807, 0.7763], ["O", 0.6213, 0.6781, 0.1245], ["Er", 0.4485, 0.3977, 0.9811], ["O", 0.7549, 0.8538, 0.6924], ["O", 0.066, 0.8483, 0.494], ["Er", 0.3006, 0.9229, 0.0039], ["Mg", 0.5218, 0.5493, 0.458], ["O", 0.5637, 0.0127, 0.5089], ["O", 0.9262, 0.6902, 0.9827], ["O", 0.2423, 0.09, 0.3783], ["O", 0.5834, 0.8467, 0.3153], ["N", 0.0853, 0.5664, 0.8067], ["Er", 0.823, 0.2316, 0.5786], ["O", 0.312, 0.352, 0.1078], ["O", 0.7955, 0.9172, 0.4135], ["N", 0.5962, 0.5714, 0.6316], ["O", 0.2748, 0.9909, 0.8198], ["O", 0.8209, 0.5987, 0.7671], ["Er", 0.4181, 0.3255, 0.2751], ["Mg", 0.831, 0.1994, 0.2995], ["Mg", 0.3639, 0.05, 0.2665], ["Mg", 0.3751, 0.8783, 0.7397], ["Mg", 0.9297, 0.4069, 0.1746], ["O", 0.0153, 0.801, 0.7113], ["O", 0.009, 0.4999, 0.2934], ["O", 0.9088, 0.3187, 0.7402], ["N", 0.379, 0.6565, 0.4795], ["Mg", 0.5716, 0.5431, 0.2171], ["N", 0.3216, 0.0821, 0.1022], ["Mg", 0.478, 0.3572, 0.6182], ["Er", 0.1069, 0.1966, 0.3113], ["Mg", 0.6679, 0.7166, 0.7223], ["O", 0.5492, 0.3912, 0.1507], ["O", 0.3379, 0.4541, 0.6554], ["O", 0.8562, 0.4565, 0.0326], ["O", 0.7063, 0.2043, 0.4254], ["Mg", 0.7072, 0.351, 0.0842], ["Er", 0.7414, 0.737, 0.3218], ["O", 0.0531, 0.01, 0.2467], ["Mg", 0.1242, 0.6722, 0.6613], ["Er", 0.7547, 0.6166, 0.9921], ["Er", 0.3319, 0.7003, 0.2708], ["O", 0.6623, 0.2002, 0.0188], ["N", 0.8304, 0.4232, 0.5325], ["O", 0.1664, 0.125, 0.6527], ["Mg", 0.2887, 0.1077, 0.5331], ["O", 0.3513, 0.5549, 0.8886], ["N", 0.8062, 0.0542, 0.2103], ["O", 0.3733, 0.5202, 0.2695], ["Er", 0.4518, 0.8551, 0.4758], ["Er", 0.9888, 0.9853, 0.0521], ["O", 0.6329, 0.0212, 0.7979], ["O", 0.9587, 0.2415, 0.4107], ["Er", 0.3196, 0.1693, 0.7689], ["O", 0.063, 0.114, 0.9511], ["O", 0.4103, 0.2, 0.604], ["Mg", 0.935, 0.7123, 0.8201], ["Er", 0.492, 0.6682, 0.9624], ["Er", 0.2645, 0.4842, 0.4822], ["Mg", 0.7293, 0.0522, 0.0615], ["Er", 0.1467, 0.9326, 0.6746], ["Er", 0.956, 0.4854, 0.6756], ["Er", 0.2053, 0.2195, 0.0268], ["O", 0.5734, 0.971, 0.0609], ["O", 0.4968, 0.373, 0.449], ["N", 0.4442, 0.2241, 0.9034], ["Mg", 0.2298, 0.4527, 0.7934], ["Er", 0.6169, 0.1984, 0.839], ["O", 0.3503, 0.8864, 0.3163], ["N", 0.6623, 0.5634, 0.361], ["Mg", 0.6207, 0.9472, 0.6486], ["N", 0.1286, 0.5798, 0.0656], ["N", 0.6127, 0.4866, 0.9228], ["O", 0.2296, 0.3428, 0.3584], ["Mg", 0.9748, 0.4118, 0.432], ["Er", 0.6923, 0.4593, 0.7496], ["Mg", 0.7094, 0.3866, 0.3824], ["O", 0.8479, 0.6993, 0.4806], ["O", 0.2578, 0.7532, 0.7246], ["Mg", 0.7454, 0.5728, 0.5178], ["Mg", 0.5403, 0.834, 0.1553], ["O", 0.8336, 0.9744, 0.9547], ["O", 0.4918, 0.1481, 0.3112], ["Mg", 0.9986, 0.5269, 0.9641], ["Mg", 0.5386, 0.1848, 0.4816], ["Mg", 0.81, 0.983, 0.7927], ["O", 0.4326, 0.8322, 0.8905], ["O", 0.7894, 0.3446, 0.236], ["O", 0.6362, 0.2913, 0.6746], ["N", 0.0887, 0.5428, 0.5344]]}, "structure_after_r2scan": {"lattice_angstrom": [[11.577, 0.104, 0.001], [0.104, 11.52, -0.078], [0.001, -0.078, 11.579]], "sites_fractional": [["O", 0.4011, 0.7498, 0.1057], ["O", 0.5162, 0.8134, 0.6567], ["Mg", 0.484, 0.124, 0.0498], ["O", 0.1537, 0.7303, 0.2819], ["Er", 0.174, 0.4565, 0.1981], ["Er", 0.1655, 0.9109, 0.3507], ["Er", 0.6564, 0.0281, 0.3413], ["Er", 0.0162, 0.6675, 0.3959], ["O", 0.917, 0.7715, 0.247], ["Mg", 0.901, 0.9436, 0.2867], ["N", 0.8996, 0.0679, 0.6727], ["Er", 0.2055, 0.6731, 0.9254], ["Mg", 0.5855, 0.8947, 0.9046], ["O", 0.6476, 0.7372, 0.8876], ["O", 0.133, 0.8432, 0.0218], ["Mg", 0.0409, 0.7176, 0.1269], ["Er", 0.8932, 0.8837, 0.5716], ["O", 0.0713, 0.2967, 0.1507], ["O", 0.3152, 0.9471, 0.577], ["Er", 0.4135, 0.6417, 0.6644], ["O", 0.1914, 0.2946, 0.8416], ["Er", 0.0227, 0.1786, 0.7764], ["O", 0.6396, 0.676, 0.1228], ["Er", 0.444, 0.3976, 0.9854], ["O", 0.7582, 0.8509, 0.6915], ["O", 0.0702, 0.855, 0.4941], ["Er", 0.3032, 0.9195, 0.0025], ["Mg", 0.5262, 0.5527, 0.4584], ["O", 0.5613, 0.0164, 0.5097], ["O", 0.9306, 0.6932, 0.9839], ["O", 0.2349, 0.0847, 0.3775], ["O", 0.5872, 0.8504, 0.3183], ["N", 0.0887, 0.571, 0.8059], ["Er", 0.8209, 0.2332, 0.5792], ["O", 0.3097, 0.3487, 0.1112], ["O", 0.7965, 0.922, 0.4171], ["N", 0.5959, 0.5648, 0.6374], ["O", 0.2776, 0.9929, 0.824], ["O", 0.8248, 0.5958, 0.7708], ["Er", 0.4141, 0.331, 0.2758], ["Mg", 0.8214, 0.2066, 0.2934], ["Mg", 0.3606, 0.05, 0.2658], ["Mg", 0.3793, 0.8804, 0.7397], ["Mg", 0.9236, 0.4074, 0.1736], ["O", 0.0171, 0.8058, 0.7102], ["O", 0.0028, 0.5026, 0.292], ["O", 0.9093, 0.3218, 0.7414], ["N", 0.384, 0.6629, 0.4769], ["Mg", 0.6222, 0.5321, 0.2103], ["N", 0.3164, 0.0803, 0.1001], ["Mg", 0.4794, 0.3664, 0.6212], ["Er", 0.1017, 0.1929, 0.3062], ["Mg", 0.667, 0.7156, 0.7207], ["O", 0.5395, 0.3985, 0.1539], ["O", 0.3361, 0.4632, 0.6529], ["O", 0.8615, 0.4576, 0.0272], ["O", 0.7037, 0.2087, 0.4269], ["Mg", 0.7041, 0.353, 0.0643], ["Er", 0.747, 0.7439, 0.3299], ["O", 0.0506, 0.0071, 0.2388], ["Mg", 0.1261, 0.6719, 0.6602], ["Er", 0.763, 0.6192, 0.9839], ["Er", 0.3324, 0.6943, 0.2733], ["O", 0.6601, 0.1967, 0.0114], ["N", 0.8338, 0.4237, 0.536], ["O", 0.1608, 0.1236, 0.6544], ["Mg", 0.2836, 0.1129, 0.5312], ["O", 0.3562, 0.5514, 0.8912], ["N", 0.7977, 0.0569, 0.2117], ["O", 0.3306, 0.5112, 0.2925], ["Er", 0.4509, 0.8577, 0.474], ["Er", 0.9944, 0.9824, 0.0473], ["O", 0.6262, 0.0182, 0.7992], ["O", 0.9533, 0.242, 0.4024], ["Er", 0.3147, 0.1693, 0.7678], ["O", 0.0631, 0.1116, 0.9479], ["O", 0.4051, 0.208, 0.6062], ["Mg", 0.942, 0.7137, 0.8198], ["Er", 0.498, 0.6603, 0.9651], ["Er", 0.2647, 0.4822, 0.4771], ["Mg", 0.7268, 0.0475, 0.06], ["Er", 0.1527, 0.9302, 0.6718], ["Er", 0.959, 0.485, 0.677], ["Er", 0.2029, 0.2199, 0.0238], ["O", 0.5685, 0.9662, 0.0599], ["O", 0.4961, 0.3772, 0.4483], ["N", 0.4377, 0.2258, 0.9028], ["Mg", 0.231, 0.453, 0.7912], ["Er", 0.6092, 0.1967, 0.8356], ["O", 0.349, 0.8834, 0.3158], ["N", 0.6697, 0.5696, 0.3678], ["Mg", 0.6234, 0.9471, 0.6455], ["N", 0.1376, 0.5773, 0.0646], ["N", 0.6191, 0.4741, 0.9291], ["O", 0.2167, 0.3321, 0.3662], ["Mg", 0.9802, 0.4124, 0.4331], ["Er", 0.6985, 0.4546, 0.7525], ["Mg", 0.7092, 0.389, 0.3922], ["O", 0.8529, 0.7037, 0.4858], ["O", 0.2595, 0.7562, 0.7207], ["Mg", 0.7513, 0.5766, 0.524], ["Mg", 0.5454, 0.8286, 0.1584], ["O", 0.8371, 0.9694, 0.9553], ["O", 0.4865, 0.1512, 0.3113], ["Mg", 0.0059, 0.5269, 0.9629], ["Mg", 0.534, 0.1894, 0.4829], ["Mg", 0.8071, 0.9821, 0.7947], ["O", 0.4297, 0.8206, 0.8901], ["O", 0.7744, 0.3564, 0.2296], ["O", 0.6398, 0.2899, 0.6749], ["N", 0.0889, 0.5428, 0.5321]]}, "run_times": ["r²SCAN and HSE06 on the channel in our DFT code, 2 runs (3 to 12 atoms): 24 to 45 s each on 16 vCPUs (AMD EPYC, Intel Xeon).", "melt, quench and vibrations of the glass with PET-MAD, 6 runs (111 atoms): 1,550 to 1,617 s each on 4 vCPUs (AMD EPYC).", "r²SCAN relaxation of the glass in our DFT code, 6 runs (111 atoms): 179 to 303 s each on 16 vCPUs (AMD EPYC, Intel Xeon).", "levels of the glass in our DFT code, once with HSE06 and twice with dielectric-dependent PBE0, 6 runs (111 atoms): 250 to 359 s each on 16 vCPUs (AMD EPYC).", "melt and quench of the film with PET-MAD, 16 runs (144 atoms): 1,059 to 2,500 s each on 4 vCPUs (AMD EPYC, Intel Xeon).", "relaxation of the sheet on the film with PET-MAD and D3, 16 runs (180 atoms): 201 to 595 s each on 4 vCPUs (AMD EPYC, Intel Xeon).", "r²SCAN+rVV10 relaxation of the stack in our DFT code, 16 runs (180 atoms): 109 to 325 s each on 16 vCPUs (AMD EPYC, Intel Xeon)."]}